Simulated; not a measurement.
{"formula": "HfRh2Sn2", "space_group": "Pmmn", "property": "electric field gradients and quadrupole couplings", "method": {"name": "r²SCAN", "program": "dft", "known_error": "In our tests on 74 crystals, 83 quadrupole couplings of various elements lay typically 10% from the measured ones, and within 25% four times in five, though small ones can be far off."}, "notes": ["The gradients are for atoms at rest. Vzz is the tensor's principal value of largest size. A coupling is the size of eQVzz/h, for the isotope's tabulated quadrupole moment Q (Stone, IAEA, INDC(NDS)-0833, 2021). A site's number counts its element's sites in the structure's order.", "Spin–orbit coupling is left out, which can move the gradients at and beside Hf and Sn. In our tests it moved some heavy elements' by next to nothing, and Bi's in Bi₂Se₃ by over half."], "caution": "Some of these results are doubtful; see the notes after them.", "structure": {"origin_choice": 2, "cell": {"a": 4.481, "b": 4.524, "c": 9.566}, "sites": [["Hf", "2a", 0.25, 0.25, 0.1719], ["Rh", "2b", 0.25, 0.75, 0.3255], ["Rh", "2b", 0.25, 0.75, 0.9928], ["Sn", "2a", 0.25, 0.25, 0.4977], ["Sn", "2a", 0.25, 0.25, 0.8273]], "relaxed_in": "r²SCAN", "starting_structure": "a calculated one from the Alexandria database"}, "values": {"sites": {"Hf": {"Vzz_1e21_V_per_m2": -16.9, "asymmetry": 0.71, "Vzz_axis": "along b", "isotope": "177Hf", "quadrupole_coupling_size_MHz": 1375, "highest_NQR_line_MHz": 279}, "Rh1": {"Vzz_1e21_V_per_m2": 1.58, "asymmetry": 0.11}, "Rh2": {"Vzz_1e21_V_per_m2": 1.56, "asymmetry": 0.93}, "Sn1": {"Vzz_1e21_V_per_m2": -10.3, "asymmetry": 0.34}, "Sn2": {"Vzz_1e21_V_per_m2": -13.3, "asymmetry": 0.38}}}, "ground_state": {"method": "r²SCAN", "program": "dft", "energy_above_hull_meV_per_atom": 21, "magnetic_order": "none"}, "notes_on_the_results": {"notes": ["At Rh1, Rh2, Sn1 and Sn2, a coarser mesh of k-points may change the gradient by up to a quarter, or by 0.04 × 10²¹ V/m² where it is small.", "Where the asymmetry is near 1, Vzz's sign and axis say little."]}, "run_times": {"this_property": ["r²SCAN single point with electric field gradients, 2 runs (10 atoms): 20 s (968 k-points) and 32 s (2,028 k-points) on 16 vCPUs (AMD EPYC)."]}}